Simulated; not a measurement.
{"property": "core-level binding energies and their shifts (XPS)", "surface": "bare Cu(111)", "species": "HO2 (hydroperoxyl radical), after a reaction on the surface. It is split into OH (bonded to the surface's Cu) and O (bonded to the surface's Cu). Within the adsorbate 1 O–O bond opened.", "structure_from": "r²SCAN+rVV10 in our DFT code relaxed it, after a search with a learned potential. That search was for the whole adsorbate and met this product on the way, so other products may lie lower, and the barrier to it wasn't calculated. In that functional it lies at -4.71 eV from the clean slab and the free adsorbate.", "series": ["Core levels of the products of the adsorption of HO2 on the metals, nitrides and oxides that meet in selective deposition, changing the surface"], "slab": "The slab was cut from the bulk crystal, with 4 atomic layers. The lowest 2 are held at the bulk's places. Here its cell has 64 Cu, 2 O and H in all, on 0.88 nm², which makes 1.14 of the added species per nm².", "definition": "A binding energy is the energy that takes one electron out of that atom's core shell, with the other electrons relaxed and the nuclei held, as in the main line of an X-ray photoelectron spectrum (XPS). It counts from the Fermi level. For a shift from a gas, the clean face's work function is added. A shift is this line less the other, so that a positive one is a higher binding energy. Its initial-state part is the change in the depth of the shell's Kohn–Sham level without a hole, and its final-state part is the rest, which is negative where the hole is better screened. Satellites, multiplets and vibrations are left out.", "method": "Plane-wave PAW DFT in VASP 6.6.1, in r²SCAN, RPBE and PBEsol, all on that one structure, with a cutoff of 450 eV, real-space projectors, Gaussian smearing of 0.15 eV, a shifted 4×4 mesh, and the Coulomb kernel cut off across the vacuum. The PAW files are Cu, O and H. Each energy is the difference of two self-consistent total energies, with and without the hole (ΔSCF). The hole is spherical and has no spin, and the rest of the core is frozen. The runs have no spin. The electron goes to the Fermi level. Our own classical correction, for a charge and its mirror image with the calculated dipole, takes out the repulsion of the hole's periodic images. Charges are Bader's, from critic2, and count the hole's own. They're only a rough guide to a shift, since a hole makes its atom's basin swell, and the border between two atoms of one element moves easily. So a species' gain of Bader electrons overstates what the hole draws from the slab, most of all where its atom is bonded to the surface. A bond here is a distance within about 0.4 Å of the sum of two covalent radii.", "scale": "The calculation gives only differences, so each functional is made to match one measured line of each element, which no shift depends on: O 1s at 539.9 eV in H2O gas (as given by Ozaki et al., 2016); Cu 2p3/2 at 932.7 eV from the Fermi level in copper (as given by the X-Ray Data Booklet).", "known_errors": "Our lab check was on faces of metals, clean and with atoms or small molecules. r²SCAN missed 19 measured shifts of the substrate's own top atoms by 0.07 eV on average, or 20% of their mean size (RPBE by 0.06 eV and PBEsol by 0.06 eV), and by 0.1 at most, and had the right sign in 15 of the 15 of 0.2 eV or more. It missed 34 binding energies by 0.20 eV on average, or 0.05% (RPBE by 0.26 eV and PBEsol by 0.27 eV), and by 0.7 at most. In a change of those from one species or surface to another it missed by 0.29 eV, or 23% of the changes' mean size. That met our own marks. On the molecules by which we chose the PAW files, r²SCAN's shifts differed on average from those of all-electron PySCF, whose whole core relaxes, by 0.03 eV for O (2%; 8 molecules; 0.05 eV in the final-state part alone) and 0.09 eV for Cu (16%; 3 molecules; 0.10 eV in the final-state part alone). In tests on Al, Cu or Ru, a line moved by 0.02 eV on average and 0.07 at most with the holes twice as far apart, at the same coverage (6 holes, in PBEsol); by 0.01 eV on average and 0.02 at most with a finer k-mesh (6 holes, in PBEsol); by 0.04 eV on average and 0.14 at most with a cutoff of 600 eV and exact projectors (6 holes, in r²SCAN). At the top of a tall species the holes' distance moved one by 0.11 eV. No thicker slab of a metal was tested. No shift of a surface species from a free molecule was checked against measurements, and such a one also has the error of the face's vacuum level. The lines are for this coverage, and include the field of the species in the other cells. In three PBEsol tests outside metals, a quarter of the coverage moved a line by 0.14 to 0.37 eV, or 14 to 27% of the species' change to the vacuum level. A line also depends on its structure: bonds 0.02 Å shorter moved one molecule's Hf 4f by 0.22 eV.", "substrate": {"about": "Its own lines are of a hole in a supercell of 64 atoms of the bulk crystal, at the slab's calculated lattice. The scales' crystals have lattices of their own, so even a pure metal's line can differ a little from the one that sets its scale.", "binding_energy_eV": {"Cu 2p3/2": {"r²SCAN": 932.8, "RPBE": 932.81, "PBEsol": 932.81}}, "clean_face's_work_function_eV": {"r²SCAN": 4.85, "RPBE": 4.61, "PBEsol": 4.92}, "work_function_with_the_species_in_r²SCAN_eV": 4.65}, "lines": [{"line": "O 1s", "atom": "O1", "which_is": "O, bonded to 3 Cu of the surface", "atoms_like_it_with_itself": 1, "bond_lengths_ang": {"surface Cu": [1.87, 1.88, 1.89]}, "height_over_the_clean_face's_outermost_heavy_atom_ang": 1.2, "binding_energy_eV": {"r²SCAN": 528.65, "RPBE": 528.79, "PBEsol": 528.99}, "shifts": [{"from": "free H2O's O bonded to 2 H", "eV": {"r²SCAN": -6.4, "RPBE": -6.5, "PBEsol": -5.99}, "initial-state_part_in_r²SCAN_eV": 0.13, "final-state_part_in_r²SCAN_eV": -6.53}], "in_r²SCAN": {"bader_charge_without_and_with_the_hole_e": [-0.98, -0.73], "species'_gain_of_bader_electrons_with_the_hole": 0.76, "correction_for_the_hole's_images_already_included_eV": 0.0}}, {"line": "O 1s", "atom": "O2", "which_is": "O in OH, bonded to H, and to 3 Cu of the surface", "atoms_like_it_with_itself": 1, "bond_lengths_ang": {"H": [0.96], "surface Cu": [1.99, 2.0, 2.01]}, "height_over_the_clean_face's_outermost_heavy_atom_ang": 1.3, "binding_energy_eV": {"r²SCAN": 531.16, "RPBE": 531.17, "PBEsol": 531.27}, "shifts": [{"from": "free H2O's O bonded to 2 H", "eV": {"r²SCAN": -3.89, "RPBE": -4.12, "PBEsol": -3.7}, "initial-state_part_in_r²SCAN_eV": 1.07, "final-state_part_in_r²SCAN_eV": -4.96}], "in_r²SCAN": {"bader_charge_without_and_with_the_hole_e": [-1.26, -0.87], "species'_gain_of_bader_electrons_with_the_hole": 0.47, "correction_for_the_hole's_images_already_included_eV": -0.01}}, {"line": "Cu 2p3/2", "atom": "Cu3", "which_is": "surface Cu bonded to 9 Cu, and to O of the species", "atoms_like_it_with_itself": 6, "bond_lengths_ang": {"Cu": "2.45 to 2.70", "species O": [1.99]}, "height_over_the_clean_face's_outermost_heavy_atom_ang": 0.0, "binding_energy_eV": {"r²SCAN": 932.42, "RPBE": 932.43, "PBEsol": 932.43}, "shifts": [{"from": "the substrate's own line", "eV": {"r²SCAN": -0.38, "RPBE": -0.38, "PBEsol": -0.38}, "initial-state_part_in_r²SCAN_eV": -0.39, "final-state_part_in_r²SCAN_eV": 0.01}], "in_r²SCAN": {"bader_charge_without_and_with_the_hole_e": [0.2, 0.69], "range_of_the_like_atoms'_initial-state_shifts_from_this_one_eV": [-0.14, 0.24], "correction_for_the_hole's_images_already_included_eV": 0.0}}], "agreement_of_the_functionals": {"shifts_whose_sign_they_agree_on": 3, "shifts_whose_sign_they_disagree_on": 0, "their_mean_span": "0.31 eV, or 9% of the shifts' mean size"}, "clean_face's_top_atoms'_binding_energies_in_r²SCAN_eV": ["Cu bonded to 9 Cu, 0.0 Å deep: 932.48", "Cu bonded to 12 Cu, 2.0 Å deep: 932.77"], "structure": {"about": "In Å, with z along the outward normal. The atoms with lines are numbered, and the rest of the species and the slab's nearest atoms follow.", "cell_ang": [[10.07, 0.0, 0.0], [-5.035, 8.721, 0.0], [0.0, 0.0, 19.0]], "atoms": ["O1 0.00 0.00 0.00", "O2 1.27 -3.58 0.12", "Cu3 2.61 -2.83 -1.16", "H 1.27 -3.55 1.08", "Cu -1.33 -0.72 -1.11", "Cu 1.32 -0.67 -1.15", "Cu 0.01 1.54 -1.09", "Cu -0.09 -2.88 -1.17", "Cu 1.26 -5.13 -1.15", "Cu 5.06 -2.87 -1.21", "Cu 3.77 -2.16 -3.22", "Cu 3.81 -0.68 -1.23", "Cu 3.81 -5.06 -1.25", "Cu 1.27 -2.15 -3.20", "Cu 2.52 -4.33 -3.23", "Cu 2.50 -7.24 -1.23", "Cu 2.56 1.51 -1.23", "Cu 0.01 0.02 -3.22", "Cu 3.74 3.65 -1.24", "Cu 2.52 0.01 -3.23", "Cu 5.05 -4.33 -3.25"]}, "run_times": ["the ground state of a slab in VASP, in PBEsol and then RPBE and then r²SCAN (67 atoms): 1,460 s on 16 vCPUs (Intel Xeon).", "a core hole of a slab in VASP, in PBEsol and then RPBE and then r²SCAN, 3 runs (67 atoms): 1,371 to 2,164 s each on 16 vCPUs (AMD EPYC, Intel Xeon)."]}